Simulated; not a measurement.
{"material": "Pm-3m MgAg(100) on Fm-3m ZrB₁₂(100)", "family": "joints between two conductors", "design": {"substrate": "ZrB12", "film": "MgAg", "fit": 1}, "method": "One abrupt interface between two stoichiometric slabs in vacuum, at 0 K, with the film strained to the substrate. Indices are on the axes of each space group's standard setting. Each crystal was relaxed beforehand in r²SCAN+rVV10 in VASP. The learned potential PET-MAD ranked its faces and endings, and with D3 chose the arrangement, and but for magnetic metals and some other magnets set the film's thinning and inner displacements and each slab's far face, which DFT holds as they are. r²SCAN+rVV10 in our DFT code (PAW, 480 eV, dipole correction) relaxed up to 6 Å on each side of the interface, and the same atoms of each slab alone, for up to three pairs of endings. The values are those of the pair with the highest work of separation less the cost of its two cuts, which is the potential's less what the bare slabs gain in DFT.", "check_against_measurements": {"summary": "The works were compared with published values for 30 pairs. The 6 pairs of solid elements, whose values rest on estimated surface energies, were 0.27 J/m² off (root mean square), but the 24 of a metal on a carbide, nitride or boride, mostly measured as liquid drops and then raised by 28% (the median by which the solid metals' calculated surface energies exceed their liquids' measured surface tensions), were 1.3 J/m² too high on average, and their differences hardly beat predicting none (1.15 against 1.26 J/m²). The work functions of 41 faces, nearly all of elements, were 0.31 eV off, and 0.11 eV too low on average. Works between other compounds, and the distance, are unchecked. About a fifth of the library was added after this comparison: most of its magnets, ordered alloys and semimetals, every crystal of over 24 atoms, and those with Pr, Nd or a noble gas.", "properties": {"work of separation": {"bar": "missed, with an error in a change of 1.18 J/m², against a bar of 0.45 and 1.44 for predicting no change", "least_change_taken_as_resolved": "1.45 J/m²"}, "contact potential": {"bar": "missed, with an error in a change of 0.41 eV, against a bar of 0.30 and 0.82 for predicting no change", "least_change_taken_as_resolved": "0.45 eV"}}}, "warnings": ["Nothing tests how far the two crystals would react in time, or whether this interface could be grown. Other faces, endings or oxygen contents can give very different values."], "caution": "Some of these results are doubtful; see the notes after them.", "substrate": {"formula": "ZrB12", "space_group": "Fm-3m", "lattice_lengths_A": [7.388, 7.388, 7.388], "face": "(100)", "cells_in_the_ending": 1, "outer_planes_before_relaxing": "B₄, B₄ at 1.2 Å, ZrB₄ at 2.4 Å", "on_the_relaxed_bare_face": "each element's outermost atom lies at a depth of 0.0 Å for B and 2.5 Å for Zr", "bare_work_function_eV": 4.85}, "film": {"formula": "MgAg", "space_group": "Pm-3m", "lattice_lengths_A": [3.286, 3.286, 3.286], "face": "(100)", "cells_in_the_ending": 1, "outer_planes_before_relaxing": "Mg, Ag at 1.6 Å", "on_the_relaxed_bare_face": "each element's outermost atom lies at a depth of 0.0 Å for Mg and 1.5 Å for Ag", "note": "The lattice lengths are the unstrained crystal's, and the bare levels the strained film's.", "bare_work_function_eV": 3.46}, "fit": "5 cells of MgAg(100) on 2 of ZrB₁₂(100), with [02-1] along [001], in 54.6 Å² and 118 atoms; the film is strained by +0.6% and +0.6% in the plane and −0.6% along its normal", "values": {"work_of_separation_J_per_m2": 2.46, "shortest_distance_across_A": 2.17, "contact_potential_eV": -1.39}, "standard_errors": {}, "definitions": {"work_of_separation_J_per_m2": "The energy to part the interface into two relaxed slabs, with the film still strained.", "shortest_distance_across_A": "The shortest distance between an atom of the substrate and one of the film.", "contact_potential_eV": "The film's work function less the substrate's, on the bare faces that join."}, "search": ["the learned potential PET-MAD, with D3's dispersion, relaxed 32 placings of 4 pairs of endings, and has a work of separation of 2.75 J/m² for this one", "ZrB₁₂ ends, before relaxing and in one cell of its face, in B₄, B₄ at 1.2 Å, ZrB₄ at 2.4 Å", "MgAg ends, before relaxing and in one cell of its face, in Mg, Ag at 1.6 Å"], "other_endings": ["in the same DFT with MgAg ending in Ag, Mg at 1.6 Å, which ranks 0.37 J/m² behind: contact potential −0.67 eV and work of separation 2.10 J/m², with a bare work function of 4.19 eV for MgAg and Ag–B nearest across (its joined cell's furthest atom, of Ag, moved 0.84 Å)", "in the same DFT with ZrB₁₂ ending in ZrB₄, B₄ at 1.3 Å, B₄ at 2.4 Å and MgAg ending in Ag, Mg at 1.6 Å, which ranks 0.54 J/m² behind: contact potential +0.25 eV and work of separation 1.84 J/m², with a bare work function of 3.94 eV for ZrB₁₂, a bare work function of 4.19 eV for MgAg and Ag–B nearest across (its joined cell's furthest atom, of Ag, moved 0.37 Å)"], "bonding": "shortest distance across 2.17 Å (Mg–B, the film's atom first); contacts within 1.17 times their covalent radii and 0.7 Å of both atoms' shortest: Mg–B 31.1 per nm² at 2.17–2.58 Å, Ag–B 1.8 per nm² at 2.57 Å", "structure": {"cell_A": [[5.224, 5.224, 0.0], [-5.224, 5.224, 0.0], [0.0, 0.0, 35.84]], "symbols": "Zr B B B B B B B B B B B B Zr B B B B B B B B B B B B Zr B B B B B B B B B B B B Zr B B B B B B B B B B B B Zr B B B B B B B B B B B B Zr B B B B B B B B B B B B Ag Mg Ag Mg Ag Mg Ag Mg Ag Mg Ag Mg Ag Mg Ag Mg Ag Mg Ag Mg Ag Mg Ag Mg Ag Mg Ag Mg Ag Mg Ag Mg Ag Mg Ag Mg Ag Mg Ag Mg", "substrate_atoms": 78, "positions_from_the_learned_potential_A": [[-2.57, 7.78, 7.04], [-1.55, 5.5, 6.61], [-3.19, 5.3, 6.83], [-0.06, 3.16, 6.88], [-0.26, 1.53, 6.6], [-4.3, 6.11, 7.85], [-0.9, 9.53, 7.84], [0.99, 4.24, 7.76], [-0.83, 6.06, 8.08], [-3.49, 6.93, 9.14], [-1.7, 8.72, 9.13], [1.74, 3.48, 9.11], [-1.71, 6.93, 9.23], [-5.22, 5.23, 10.39], [0.86, 2.62, 10.4], [-0.83, 7.87, 10.42], [-2.65, 6.05, 10.42], [2.6, 4.37, 10.4], [3.5, 3.5, 11.66], [1.73, 1.73, 11.66], [-1.73, 6.95, 11.66], [1.73, 3.5, 11.66], [4.34, 4.35, 12.88], [0.87, 0.88, 12.87], [-0.89, 6.1, 12.85], [0.9, 4.32, 12.87], [2.59, 2.61, 13.88], [-1.75, 5.26, 14.15], [-3.44, 5.22, 14.12], [0.03, 3.44, 14.14], [-0.05, 1.75, 14.16], [-4.18, 6.23, 15.35], [4.21, 4.21, 15.23], [0.7, 4.53, 15.54], [-0.64, 5.89, 15.6], [-3.13, 7.18, 16.38], [-1.96, 8.46, 16.27], [1.68, 3.54, 16.52], [-1.4, 6.98, 16.68], [2.65, 7.78, 7.04], [3.68, 5.5, 6.61], [2.03, 5.3, 6.83], [-0.06, 8.38, 6.88], [-0.26, 6.75, 6.6], [0.92, 6.11, 7.85], [-0.9, 4.31, 7.84], [-4.23, 4.24, 7.76], [-0.83, 0.84, 8.08], [1.73, 6.93, 9.14], [-1.7, 3.49, 9.13], [1.74, 8.71, 9.11], [-1.71, 1.71, 9.23], [0.01, 5.23, 10.39], [0.86, 7.85, 10.4], [-0.83, 2.65, 10.42], [2.58, 6.05, 10.42], [-2.62, 4.37, 10.4], [-1.73, 3.5, 11.66], [1.73, 6.95, 11.66], [-1.73, 1.73, 11.66], [1.73, 8.72, 11.66], [-0.88, 4.34, 12.87], [0.88, 6.1, 12.89], [-0.89, 0.9, 12.86], [-4.32, 4.33, 12.87], [-2.63, 2.65, 13.9], [3.47, 5.32, 14.13], [1.78, 5.16, 14.11], [0.03, 8.66, 14.1], [-0.08, 6.97, 14.13], [1.03, 6.22, 15.25], [-1.01, 4.19, 15.34], [0.69, 9.74, 15.48], [4.55, 5.88, 15.62], [1.99, 7.15, 16.29], [-1.94, 3.15, 16.38], [1.61, 8.75, 16.46], [3.52, 6.68, 16.82], [0.31, 7.32, 29.24], [-0.73, 9.41, 27.71], [0.31, 7.32, 26.06], [-0.73, 9.41, 24.46], [0.31, 7.32, 22.82], [-0.71, 9.24, 21.12], [-0.54, 7.0, 18.98], [-0.48, 9.53, 17.67], [3.44, 6.28, 29.24], [-2.82, 3.14, 27.71], [3.44, 6.28, 26.06], [-2.82, 3.14, 24.46], [3.45, 6.28, 22.82], [-2.79, 3.13, 21.34], [3.68, 6.07, 19.49], [2.12, 7.98, 18.56], [-0.73, 4.19, 29.24], [-1.78, 6.28, 27.71], [-0.73, 4.19, 26.06], [-1.78, 6.28, 24.46], [-0.73, 4.19, 22.82], [-1.82, 6.3, 21.27], [-0.79, 4.22, 19.68], [-2.33, 5.2, 17.44], [2.4, 3.14, 29.24], [1.36, 5.23, 27.71], [2.4, 3.14, 26.06], [1.36, 5.23, 24.46], [2.4, 3.14, 22.82], [1.35, 5.38, 21.06], [2.26, 3.27, 19.45], [1.38, 5.4, 17.75], [-3.87, 5.23, 29.24], [0.31, 2.1, 27.71], [-3.87, 5.23, 26.06], [0.31, 2.1, 24.46], [-3.87, 5.23, 22.82], [0.31, 2.13, 21.2], [-3.89, 5.26, 19.71], [0.16, 2.3, 17.79]], "relaxed_positions_A": [[-2.57, 7.78, 7.04], [-1.55, 5.5, 6.61], [-3.19, 5.3, 6.83], [-0.06, 3.16, 6.88], [-0.26, 1.53, 6.6], [-4.3, 6.11, 7.85], [-0.9, 9.53, 7.84], [0.99, 4.24, 7.76], [-0.83, 6.06, 8.08], [-3.49, 6.93, 9.14], [-1.7, 8.72, 9.13], [1.74, 3.48, 9.11], [-1.71, 6.93, 9.23], [-5.22, 5.23, 10.39], [0.86, 2.62, 10.4], [-0.83, 7.87, 10.42], [-2.65, 6.05, 10.42], [2.6, 4.37, 10.4], [3.5, 3.5, 11.66], [1.73, 1.73, 11.66], [-1.73, 6.95, 11.66], [1.73, 3.5, 11.66], [4.34, 4.36, 12.86], [0.87, 0.88, 12.86], [-0.92, 6.14, 12.88], [0.91, 4.31, 12.88], [2.6, 2.61, 13.91], [-1.78, 5.23, 14.11], [-3.45, 5.17, 14.1], [-0.0, 3.45, 14.12], [-0.06, 1.77, 14.13], [-4.18, 6.24, 15.27], [4.2, 4.21, 15.22], [0.67, 4.54, 15.51], [-0.67, 5.91, 15.54], [-3.17, 7.18, 16.37], [-2.02, 8.51, 16.3], [1.59, 3.52, 16.46], [-1.46, 7.0, 16.59], [2.65, 7.78, 7.04], [3.68, 5.5, 6.61], [2.03, 5.3, 6.83], [-0.06, 8.38, 6.88], [-0.26, 6.75, 6.6], [0.92, 6.11, 7.85], [-0.9, 4.31, 7.84], [-4.23, 4.24, 7.76], [-0.83, 0.84, 8.08], [1.73, 6.93, 9.14], [-1.7, 3.49, 9.13], [1.74, 8.71, 9.11], [-1.71, 1.71, 9.23], [0.01, 5.23, 10.39], [0.86, 7.85, 10.4], [-0.83, 2.65, 10.42], [2.58, 6.05, 10.42], [-2.62, 4.37, 10.4], [-1.73, 3.5, 11.66], [1.73, 6.95, 11.66], [-1.73, 1.73, 11.66], [1.73, 8.72, 11.66], [-0.86, 4.37, 12.83], [0.84, 6.08, 12.82], [-0.89, 0.91, 12.85], [-4.33, 4.33, 12.85], [-2.63, 2.63, 13.88], [3.46, 5.32, 14.11], [1.78, 5.23, 14.1], [0.05, 8.67, 14.1], [-0.02, 7.0, 14.11], [1.02, 6.24, 15.28], [-1.04, 4.2, 15.31], [0.68, 9.76, 15.5], [4.56, 5.9, 15.57], [1.97, 7.18, 16.34], [-1.96, 3.18, 16.39], [1.6, 8.8, 16.53], [3.55, 6.74, 16.7], [0.37, 7.28, 29.25], [-0.68, 9.37, 27.73], [0.37, 7.29, 26.07], [-0.67, 9.37, 24.47], [0.37, 7.28, 22.84], [-0.65, 9.19, 21.14], [-0.43, 6.93, 18.94], [-0.46, 9.46, 17.73], [3.5, 6.24, 29.25], [-2.76, 3.11, 27.73], [3.5, 6.24, 26.07], [-2.76, 3.11, 24.47], [3.51, 6.24, 22.84], [-2.74, 3.1, 21.35], [3.74, 6.05, 19.64], [2.2, 7.97, 18.6], [-0.67, 4.15, 29.25], [-1.72, 6.24, 27.73], [-0.68, 4.15, 26.07], [-1.72, 6.24, 24.47], [-0.67, 4.15, 22.84], [-1.75, 6.27, 21.26], [-0.72, 4.18, 19.72], [-2.28, 5.23, 17.54], [2.46, 3.11, 29.25], [1.41, 5.19, 27.73], [2.46, 3.11, 26.07], [1.42, 5.2, 24.47], [2.46, 3.11, 22.84], [1.39, 5.37, 21.05], [2.37, 3.16, 19.61], [1.61, 5.31, 17.79], [-3.81, 5.2, 29.25], [0.37, 2.06, 27.73], [-3.81, 5.2, 26.07], [0.37, 2.06, 24.47], [-3.81, 5.2, 22.84], [0.37, 2.11, 21.25], [-3.87, 5.26, 19.76], [0.18, 2.28, 17.87]], "largest_force_eV_per_A": 0.076}, "notes_on_the_results": {"warnings": ["The joined cell has rearranged, moving an atom of Mg in MgAg by 1.2 Å, and another search could end elsewhere."]}, "run_times": ["structure search with the learned potential PET-MAD and D3 (118 atoms): 291 s on 16 vCPUs (AMD EPYC).", "r²SCAN+rVV10 relaxation of a slab in our DFT code, 7 runs (40 to 118 atoms): 22 to 155 s each on 16 vCPUs (AMD EPYC).", "r²SCAN+rVV10 single point of a slab in our DFT code, 7 runs (40 to 118 atoms): 17 to 103 s each on 16 vCPUs (AMD EPYC)."]}